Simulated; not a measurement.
{"formula": "YCrIrO6", "space_group": "P-31c", "property": "magnetic ordering temperature, exchange couplings and magnons", "method": {"name": "r²SCAN linear response, with a classical Monte Carlo", "program": "The DFT code and UppASD 6.0.2", "known_error": "On insulators it came within a fifth of the measured ordering temperature for 10 of 16 in our first test, but within a quarter for only 3 of 11 in a second, where it gave 0.5 to 5 times the measured one."}, "notes": ["These values belong to the calculated collinear order, which may well not be the real one, and another order would have others.", "The spins are turned slightly, with all the electrons free to relax, and the energy is mapped on E = −Σ J e·e over pairs of unit vectors, so a positive J favours parallel spins.", "The response is on a k-mesh of 196 points, with 192 empty bands and a smearing of 0.05 eV.", "The response leaves out the U with which the crystal was relaxed.", "The model leaves out anisotropy, which can hold a collinear order against a small gain.", "The Curie–Weiss temperature is much rougher than an ordering temperature, and can have the wrong sign where couplings compete.", "A coupling's neighbours are the number of such pairs that an atom of its first site has, on average.", "With the same couplings, quantum spins S would have mean-field and Curie–Weiss temperatures (S + 1)/S times as large as these classical ones.", "For Cr, Mn, Fe and Ni, r²SCAN's couplings are about 1.1 to 1.7 times too strong (judging by Alaei et al., arXiv:2504.15764). Classical spins order too low, which partly hides that in the temperature.", "The values leave out spin–orbit coupling.", "The remaining notes are on the crystal's structure and ground state.", "The magnetic orders were compared without spin–orbit coupling, which is strong on Ir, and can change which is lowest.", "r²SCAN+U can choose the wrong magnetic order, or give one to a crystal that really has none."], "caution": "Some of these results are doubtful; see the notes after them.", "values": {"neel_temperature_K": null, "mean_field_temperature_K": null, "curie_weiss_temperature_K": -779, "model_keeps_the_order": false, "magnon_bandwidth_meV": null, "mean_spins_with_what_they_induce_μB": {"Cr": 2.36, "Ir": 2.31}, "chief_couplings": [{"pair": "Cr–Ir", "distance_Å": 2.93, "neighbours": 3, "spins": "opposed", "J_meV": -54.4}, {"pair": "Cr–Ir", "distance_Å": 4.84, "neighbours": 2, "spins": "parallel", "J_meV": -1.7}, {"pair": "Cr–Ir", "distance_Å": 5.87, "neighbours": 3, "spins": "opposed", "J_meV": -2.1}, {"pair": "Cr–Cr", "distance_Å": 5.08, "neighbours": 6, "spins": "parallel", "J_meV": -3.3}, {"pair": "Ir–Ir", "distance_Å": 5.08, "neighbours": 6, "spins": "parallel", "J_meV": -4.0}]}, "structure": {"cell": {"a": 5.083, "c": 9.688}, "sites": [["Y", "2b", 0, 0, 0], ["Cr", "2c", "1/3", "2/3", 0.25], ["Ir", "2d", "2/3", "1/3", 0.25], ["O", "12i", 0.0027, 0.3631, 0.6405]], "relaxed_in": "r²SCAN+U (U = 1 eV on Cr)", "starting_structure": "a calculated one from the Open Quantum Materials Database"}, "ground_state": {"method": "r²SCAN+U", "program": "dft", "energy_above_hull_meV_per_atom": 46, "magnetic_order": "antiferromagnetic"}, "notes_on_the_results": {"notes": ["In this calculation it is an insulator, with a gap of 0.47 eV. That is judged on a k-mesh, between whose points so narrow a gap may close. The moment on O (0.16 μB) counts as induced, and not as a spin.", "All of one atom's couplings add up to: Cr +143, Ir +153 meV. In such a sum each counts as positive where it favours this order. The model fades them out between 7 and 14 Å, and each sum is of the faded ones, though the chief couplings are given whole. In the model, parallel spins lie 175 meV per spin above this order, with the structure held.", "Cooled in UppASD, the model ends in another collinear order, 0.82 meV per spin below this order. That gain is 1.1% of the cooled state's energy. In that state the Cr–Ir pairs at 4.84 Å that are parallel in this order have a mean cosine of −1.00, and the Cr–Ir pairs at 7.02 Å that are parallel in this order have a mean cosine of −1.00.", "In a classical Monte Carlo (UppASD) the cooled state orders at 226 K, against 579 K in mean field. Since that state isn't the collinear order that was calculated, neither of its temperatures is given as a value. In one direction its order has next to no stiffness, since its layers or chains are hardly coupled or since couplings cancel, and a lone layer or chain of such spins never quite orders. So the Monte Carlo's figure is only an estimate: the temperature at which the order spreads across the finite sample that was simulated, or across one of its layers. Whether and where the real crystal orders would depend on its anisotropy and on quantum fluctuations, which are left out.", "The remaining notes are on the crystal's structure and ground state.", "The crystal has moments on Ir, which has no U, and in our tests on such compounds the gap in r²SCAN+U was typically a third of HSE06's."]}, "run_times": {"this_property": ["r²SCAN single point (18 atoms, 75 k-points, spin-polarised, light settings): 13 s on 4 vCPUs (AMD EPYC).", "r²SCAN single point with exchange couplings (18 atoms, 196 k-points, spin-polarised): 9.0 min on 16 vCPUs (AMD EPYC).", "UppASD, classical Heisenberg Monte Carlo temperature scan with the model's ground state (4 spins and 398 couplings per cell, supercells of some thousands of spins): 68 s on 16 vCPUs (AMD EPYC).", "Together these used 2.7 vCPU-hours."]}}